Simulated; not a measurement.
{"material": "amorphous Sc₀.₆Sn₀.₄O₁.₇ on GaAs", "family": "amorphous insulators on silicon, germanium and other cubic channels", "design": {"channel": "GaAs", "host": "Sc", "guest": "Sn", "share": 0.4, "nitrogen": 0}, "what": "band alignment of amorphous Sc₀.₆Sn₀.₄O₁.₇ and GaAs(001), as the mean of 10 stacks", "method": "A stack is periodic, with two abrupt interfaces on GaAs(001), and has no native oxide, interlayer, hydrogen or fixed charge. Both of the channel's faces end in Ga. The insulator has just enough extra anions to take the electrons of the faces' cut bonds. The insulator was melted and quenched between the faces by the learned potential PET-MAD, with every mass set to 25 u, under restraints that keep the channel whole, its back bonds free of anions, the anions apart and the film unpolarised. Then r²SCAN relaxed it for up to about eight steps at one k-point, with the channel's inner planes held, and lined up the two sides by the potentials at their atoms. The insulator's edges are medians over 6 cells of the glass alone, which PET-MAD quenched and r²SCAN relaxed. They are from PBE0 with 1/ε∞ of exact exchange, in one snapshot of PET-MAD's zero-point and 300 K vibrations. The channel's edges are HSE06's at r²SCAN's lattice, with the valence edge raised as spin–orbit coupling raises r²SCAN's. The code is our DFT code, but for the channel's lattice and spin–orbit shift and the glass's ε∞, which are VASP's. The optical permittivity is from r²SCAN in VASP.", "check_against_measurements": {"summary": "This method failed its check, against internal photoemission from one group on 12 channels and photoemission from seven groups on silicon. Between channels, a change in the insulator's conduction edge over the channel's valence edge was 0.68 eV off (root mean square), where 0.5 was allowed and predicting no change gives 0.70. A change of insulator was 0.69 eV off for electrons, against 0.64, and 0.87 for holes, against 0.92. Without silica, both were about twice as far off as predicting no change. Against internal photoemission, the conduction edges of insulators other than silica lay 0.5 eV too low on silicon, on average, and 0.5 eV too high on germanium. Barriers for holes were 0.7 eV too high on average, and Al₂O₃'s and HfO₂'s on silicon 0.9 to 2.3 eV too high. Nine of the alloy channels weren't compared, SiGe among them. The channel's gap, which the barrier for electrons subtracts, is unchecked, as are the density, the permittivity and the bonds.", "properties": {}}, "caveats": ["The potential feels no long-range field, and it sets where the ions near the interface end up, and so the interface's dipole. Melting eight pairs again in r²SCAN moved their mean barriers by up to 0.7 eV, and the standard errors leave that out.", "A stack has a gap if r²SCAN gives it over 0.3 eV at its one k-point. The others are averaged in, and the mean is unsound if they are the majority.", "By our own rule, a cell is partly crystallised if its cations' strongest Bragg peak is over half a perfect crystal's. Glassy ones have 0.15 to 0.4 of it, and some lie between.", "The hybrid's gaps of these glasses can miss those of real films by about 2 eV either way. Silica's is 9.9 eV against a measured 8.9 (Afanas'ev and Stesmans, 2000)."], "percent_of_stacks_with_a_gap": 30.0, "channel_gap_ev": 1.231, "values": {"electron_barrier_ev": null, "hole_barrier_ev": null, "insulator_gap_ev": 4.645, "density_g_cm3": 4.615, "optical_permittivity": 3.82}, "standard_errors_of_sampling": {"electron_barrier_ev": 0.155, "hole_barrier_ev": 0.16, "insulator_gap_ev": 0.078, "density_g_cm3": 0.059, "optical_permittivity": 0.056}, "standard_deviation_between_stacks_ev": 0.453, "with_the_glass_edges_from": {"r2scan": {"electron_barrier_ev": null, "hole_barrier_ev": null}, "hse06": {"electron_barrier_ev": null, "hole_barrier_ev": null}, "dielectric_dependent_pbe0_at_rest": {"electron_barrier_ev": null, "hole_barrier_ev": null}}, "partly_crystallised_but_counted_with_the_rest": {"stacks": "1 of 10", "cells_of_the_glass": "0 of 6"}, "definitions": "The barrier for holes is the channel's valence edge less the insulator's, and that for electrons is the insulator's conduction edge less the channel's. By our own rule, the glass's valence edge passes over one filled level for every 20 anions, which in oxides usually puts it 0.2 to 0.7 eV under the highest, and with nitrogen can put it further. Its conduction edge passes over up to as many empty levels that are spread over fewer than ten atoms.", "notes_on_the_results": {"why_null": "Most of this design's stacks have no gap, so charge can cross their interfaces and pin the line-up. The mean barriers are left null, as are those of each stack with no gap."}, "run_times": ["r²SCAN and HSE06 on the channel's crystal in our DFT code (8 atoms): 46 s on 16 vCPUs (Intel Xeon).", "melt, quench and vibrations of the glass with PET-MAD, 6 runs (108 atoms): 2,103 to 2,204 s each on 4 vCPUs (AMD EPYC).", "r²SCAN relaxation of the glass in our DFT code, 6 runs (108 atoms): 97 to 537 s each on 16 vCPUs (AMD EPYC).", "levels of the glass in our DFT code, once with HSE06 and twice with dielectric-dependent PBE0, 6 runs (108 atoms): 332 to 601 s each on 16 vCPUs (AMD EPYC, Intel Xeon).", "melt and quench of the insulator on the channel with PET-MAD, 10 runs (235 atoms): 562 to 1,365 s each on 16 vCPUs (AMD EPYC, Intel Xeon).", "r²SCAN relaxation of the stack in our DFT code, 10 runs (235 atoms): 255 to 679 s each on 16 vCPUs (AMD EPYC, Intel Xeon)."]}